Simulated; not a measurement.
{"material": "TaIrSi", "space_group": "Pnma (62)", "method": "Plane-wave PAW DFT in our DFT code, on a perfect, fully ordered crystal, which may really be disordered, or stable only at another pressure or temperature. The main method, r²SCAN, relaxed it at 0 K within its space group, and searched its primitive cell for a lower electronic or magnetic state. Its Fermi surface is in r²SCAN, PBEsol, LAK (the meta-GGA of Lebeda, Aschebrock and Kümmel), HSE06 and r²SCAN with spin–orbit coupling, all from that structure and any moments, with no further search. Spin–orbit coupling is left out unless it's named. The interpolated bands were cut into sheets at a row of energies, for a thermal mean at 295 K, and Chambers's formula was summed over the electrons' semiclassical orbits on them, without magnetic breakdown. Except in any section on phonons, the scattering isn't calculated. Every state is assumed to have either the same mean free path λ or the same relaxation time, whose size then cancels from the weak-field Hall coefficient.", "definitions": "The Hall tensor R is that of E = (R B) × J, and is negative for electrons. Its mean is a third of its trace. The Hall density is 1/|eR|, from that mean, and counts the carriers only for a single round pocket. ρλ is the resistivity times an equal path, and its mean is that of the mean conductivity. The Hall mobility is the size of the mean R over the mean resistivity, so in an anisotropic metal it mixes directions. It's left out where the anisotropy is extreme, or puts it above the mobility for every choice of axes. The ballistic conductance is per area of the named plane. x lies along a, y in the plane of a and b, and z at right angles to both.", "tests": "Our tests, as shares of a Hall tensor's largest component (or of 0.5e-10 m³/C, if that is more), for assumed scattering: in the main method, finer meshes and sheets moved about 4,000 metals' tensors at 0 K by a median 0.3%, about one in 100 by over 10%, and the worst by 56%. Our own sum over the triangles stands in for the orbits where the usual sheets failed, where ρλ differs over tenfold between directions, or where the tensors at 0 and 295 K lie very far apart. In PBEsol, VASP with BoltzTraP2 repeated 131 cells of up to 8 atoms within a median 2.5% for equal paths and 5% for equal times, though a tenth were over about 20% off, and the worst 73%. The finer settings moved the mean transverse magnetoresistance at 100 T nm by a median 0.3% of itself and up to 20%, where it's over 0.001%. HSE06's k-mesh is twice as coarse as the others', and neither it nor the phonons' meshes were tested.", "lab_check": "Our Hall coefficients missed their lab check, which was fixed beforehand for equal paths. In 15 nonmagnetic compounds at room temperature, two of them silicides and none an aluminide, the main method's differed from the measured ones by a median 59%, with one sign wrong, and 5 of 14 elements' signs were wrong too. For equal times the compounds' differed by 57%, with no sign wrong. With the phonons' own scattering they differed by 39%, with no sign wrong, in the 14 that gave a value. Most of the measurements are of films or were read off figures, and three doubtful ones were left out. Other studies of three of our worst misses, which we looked for only afterwards, differ from those used by up to tenfold and lie nearer to ours, so these figures may overstate our errors up to twofold.", "series": ["Crystals in Pnma with 4 Ir, 4 Si and 4 X in the primitive cell: Hall coefficients", "Crystals in Pnma with 4 Si, 4 Ta and 4 X in the primitive cell: Hall coefficients"], "doubts": ["Some of these results are doubtful; see the notes after them."], "with_the_phonons'_scattering": "Its phonons weren't calculated, so its stability is unchecked too.", "Hall_coefficient_at_295_K_for_assumed_scattering_1e-10_m3_C": {"r²SCAN": {"equal_mean_free_paths": {"field along a": 0.574, "field along b": 2.52, "field along c": -11.6, "mean": -2.82}, "equal_relaxation_times": {"field along a": -5.39, "field along b": -0.999, "field along c": -19.3, "mean": -8.57}}, "PBEsol": {"equal_mean_free_paths": {"field along a": 1.43, "field along b": 3.76, "field along c": -11.3, "mean": -2.02}, "equal_relaxation_times": {"field along a": -4.55, "field along b": 0.759, "field along c": -19.1, "mean": -7.63}}, "LAK": {"equal_mean_free_paths": {"field along a": -1.96, "field along b": 3.65, "field along c": -11.6, "mean": -3.29}, "equal_relaxation_times": {"field along a": -8.45, "field along b": -1.44, "field along c": -20.0, "mean": -9.97}}, "HSE06": {"equal_mean_free_paths": {"field along a": -2.91, "field along b": 4.97, "field along c": -13.2, "mean": -3.7}, "equal_relaxation_times": {"field along a": -8.02, "field along b": -1.6, "field along c": -21.8, "mean": -10.5}}, "r²SCAN with spin–orbit coupling": {"equal_mean_free_paths": {"field along a": 3.06, "field along b": 3.82, "field along c": -19.8, "mean": -4.3}, "equal_relaxation_times": {"field along a": -9.06, "field along b": -4.22, "field along c": -33.1, "mean": -15.4}}}, "its_mean_for_equal_paths": {"sign": "All 5 methods with a value have it negative, though they share that assumption.", "range_across_methods_1e-10_m3_C": 2.28, "as_percent_of_their_mean_size": 71.0}, "from_that_mean": {"r²SCAN": {"sign": "as of electrons", "Hall_density_1e22_per_cm3": 2.21, "Hall_density_per_atom": 0.324, "Hall_mobility_for_each_nm_of_path_cm2_V_s": 0.603}, "PBEsol": {"sign": "as of electrons", "Hall_density_1e22_per_cm3": 3.09, "Hall_density_per_atom": 0.453, "Hall_mobility_for_each_nm_of_path_cm2_V_s": 0.452}, "LAK": {"sign": "as of electrons", "Hall_density_1e22_per_cm3": 1.89, "Hall_density_per_atom": 0.278, "Hall_mobility_for_each_nm_of_path_cm2_V_s": 0.693}, "HSE06": {"sign": "as of electrons", "Hall_density_1e22_per_cm3": 1.69, "Hall_density_per_atom": 0.247, "Hall_mobility_for_each_nm_of_path_cm2_V_s": 0.739}, "r²SCAN with spin–orbit coupling": {"sign": "as of electrons", "Hall_density_1e22_per_cm3": 1.45, "Hall_density_per_atom": 0.213, "Hall_mobility_for_each_nm_of_path_cm2_V_s": 0.813}}, "by_band_in_r²SCAN_for_equal_paths": {"about": "The bands near the Fermi level, upwards in energy, but for those with next to no part. Two that a screw axis sticks together on a face of the zone count as one.", "bands": [{"percent_of_the_conductivity": 47.0, "part_of_the_mean_Hall_coefficient_1e-10_m3_C": 15.8}, {"percent_of_the_conductivity": 53.0, "part_of_the_mean_Hall_coefficient_1e-10_m3_C": -18.7}]}, "magnetoresistance": {"about": "The rise of the resistivity in a field, in % and to no finer than 0.001, for equal paths. It depends only on the field times the path. A mean is over fields and currents along x, y and z. These values have no lab check.", "transverse_mean": {"r²SCAN": {"100 T nm": 1.9, "1000 T nm": 70.0}, "PBEsol": {"100 T nm": 1.9, "1000 T nm": 67.0}, "LAK": {"100 T nm": 1.9, "1000 T nm": 68.0}, "HSE06": {"100 T nm": 2.0, "1000 T nm": 69.0}, "r²SCAN with spin–orbit coupling": {"100 T nm": 1.7, "1000 T nm": 70.0}}, "longitudinal_mean": {"r²SCAN": {"100 T nm": 0.87, "1000 T nm": 20.0}, "PBEsol": {"100 T nm": 0.78, "1000 T nm": 17.0}, "LAK": {"100 T nm": 0.88, "1000 T nm": 19.0}, "HSE06": {"100 T nm": 0.94, "1000 T nm": 20.0}, "r²SCAN with spin–orbit coupling": {"100 T nm": 0.52, "1000 T nm": 15.0}}, "in_r²SCAN_at_100_T_nm": {"field along x": {"current along x": 0.91, "current along y": 1.7, "current along z": 2.5}, "field along y": {"current along x": 1.5, "current along y": 0.33, "current along z": 1.6}, "field along z": {"current along x": 2.3, "current along y": 2.0, "current along z": 1.4}}}, "Fermi_surface": {"r²SCAN": {"rho_lambda_1e-16_ohm_m2": {"along a": 51.4, "along b": 35.9, "along c": 59.8, "mean": 46.9}, "mean_speed_1e5_m_s": 3.65, "ballistic_conductance_1e15_S_m2": {"(001)": 0.135, "(100)": 0.153, "(010)": 0.19, "(110)": 0.178, "(101)": 0.147, "(011)": 0.181, "(111)": 0.173}}, "PBEsol": {"rho_lambda_1e-16_ohm_m2": {"along a": 50.1, "along b": 33.7, "along c": 57.3, "mean": 44.8}, "mean_speed_1e5_m_s": 3.43, "ballistic_conductance_1e15_S_m2": {"(001)": 0.139, "(100)": 0.159, "(010)": 0.2, "(110)": 0.187, "(101)": 0.152, "(011)": 0.192, "(111)": 0.182}}, "LAK": {"rho_lambda_1e-16_ohm_m2": {"along a": 52.7, "along b": 36.4, "along c": 60.0, "mean": 47.5}, "mean_speed_1e5_m_s": 3.73, "ballistic_conductance_1e15_S_m2": {"(001)": 0.133, "(100)": 0.149, "(010)": 0.188, "(110)": 0.176, "(101)": 0.145, "(011)": 0.179, "(111)": 0.17}}, "HSE06": {"rho_lambda_1e-16_ohm_m2": {"along a": 57.6, "along b": 38.2, "along c": 61.5, "mean": 50.1}, "mean_speed_1e5_m_s": 4.28, "ballistic_conductance_1e15_S_m2": {"(001)": 0.128, "(100)": 0.137, "(010)": 0.179, "(110)": 0.167, "(101)": 0.138, "(011)": 0.171, "(111)": 0.162}}, "r²SCAN with spin–orbit coupling": {"rho_lambda_1e-16_ohm_m2": {"along a": 52.7, "along b": 41.4, "along c": 73.9, "mean": 52.9}, "mean_speed_1e5_m_s": 3.13, "ballistic_conductance_1e15_S_m2": {"(001)": 0.111, "(100)": 0.142, "(010)": 0.165, "(110)": 0.158, "(101)": 0.132, "(011)": 0.158, "(111)": 0.152}}}, "at_0_K": {"Hall_coefficient_1e-10_m3_C": {"r²SCAN": {"equal_mean_free_paths": {"field along a": -2.18, "field along b": 2.49, "field along c": -12.0, "mean": -3.9}, "equal_relaxation_times": {"field along a": -7.17, "field along b": -1.64, "field along c": -20.0, "mean": -9.6}}, "PBEsol": {"equal_mean_free_paths": {"field along a": 0.866, "field along b": 3.85, "field along c": -11.8, "mean": -2.35}, "equal_relaxation_times": {"field along a": -4.89, "field along b": 0.267, "field along c": -19.8, "mean": -8.13}}, "LAK": {"equal_mean_free_paths": {"field along a": -5.83, "field along b": 3.83, "field along c": -11.7, "mean": -4.57}, "equal_relaxation_times": {"field along a": -11.4, "field along b": -1.84, "field along c": -20.5, "mean": -11.2}}, "HSE06": {"equal_mean_free_paths": {"field along a": -3.25, "field along b": 5.01, "field along c": -13.5, "mean": -3.92}, "equal_relaxation_times": {"field along a": -8.2, "field along b": -1.96, "field along c": -22.4, "mean": -10.8}}, "r²SCAN with spin–orbit coupling": {"equal_mean_free_paths": {"field along a": 4.99, "field along b": -0.006, "field along c": -21.8, "mean": -5.6}, "equal_relaxation_times": {"field along a": -8.32, "field along b": -5.29, "field along c": -34.3, "mean": -16.0}}}, "largest_change_of_a_component_with_finer_meshes_and_sheets_in_r²SCAN": {"equal_mean_free_paths": {"1e-10_m3_C": 0.008, "percent_of_the_largest_component": 0.1}, "equal_relaxation_times": {"1e-10_m3_C": 0.025, "percent_of_the_largest_component": 0.1}}}, "copper_calculated_likewise": {"Hall_coefficient_at_295_K_1e-10_m3_C": {"with_the_phonons'_scattering": {"r²SCAN": -0.399, "PBEsol": -0.389, "RPBE": -0.477}, "equal_mean_free_paths": {"r²SCAN": -0.357, "PBEsol": -0.358, "LAK": -0.35, "HSE06": -0.375}, "equal_relaxation_times": {"r²SCAN": -0.452, "PBEsol": -0.453, "LAK": -0.444, "HSE06": -0.472}}, "transverse_magnetoresistance_at_100_T_nm_percent": {"r²SCAN": 0.027, "PBEsol": 0.027, "LAK": 0.027, "HSE06": 0.028}}, "structure_in_r²SCAN": {"conventional_cell": {"lengths_A": [6.4004, 3.7812, 7.2761], "angles_deg": [90.0, 90.0, 90.0]}, "primitive_vectors_A": [[6.4004, 0.0, 0.0], [0.0, 3.7812, 0.0], [0.0, 0.0, 7.2761]], "fractional_sites": [["Ta", 0.0239, 0.25, 0.1715], ["Ta", 0.4761, 0.75, 0.6715], ["Ta", 0.9761, 0.75, 0.8285], ["Ta", 0.5239, 0.25, 0.3285], ["Ir", 0.145, 0.25, 0.5654], ["Ir", 0.355, 0.75, 0.0654], ["Ir", 0.855, 0.75, 0.4346], ["Ir", 0.645, 0.25, 0.9346], ["Si", 0.2684, 0.25, 0.8758], ["Si", 0.2316, 0.75, 0.3758], ["Si", 0.7316, 0.75, 0.1242], ["Si", 0.7684, 0.25, 0.6242]]}, "notes_on_the_results": {"doubts": ["For a field along at least one axis, the Hall coefficient's sign depends on the scattering.", "In r²SCAN its bands' parts of the mean Hall coefficient for equal paths nearly cancel, so unequal scattering could change even its sign."]}, "run_times": ["r²SCAN relaxation of the crystal, with a search for lower electronic states, in our DFT code (12 atoms): 365 s on 32 vCPUs (Intel Xeon).", "r²SCAN Fermi sheets at 295 K, with their orbits in a magnetic field, in our DFT code (12 atoms): 107 s on 16 vCPUs (AMD EPYC).", "r²SCAN Fermi sheets at 0 K, with their orbits in a magnetic field, in our DFT code, 2 runs (12 atoms): 49 to 82 s each on 16 vCPUs (AMD EPYC, Intel Xeon).", "PBEsol Fermi sheets at 295 K, with their orbits in a magnetic field, in our DFT code (12 atoms): 118 s on 16 vCPUs (Intel Xeon).", "PBEsol Fermi sheets at 0 K, with their orbits in a magnetic field, in our DFT code (12 atoms): 94 s on 16 vCPUs (Intel Xeon).", "LAK Fermi sheets at 295 K, with their orbits in a magnetic field, in our DFT code (12 atoms): 105 s on 16 vCPUs (Intel Xeon).", "LAK Fermi sheets at 0 K, with their orbits in a magnetic field, in our DFT code (12 atoms): 64 s on 16 vCPUs (AMD EPYC).", "HSE06 Fermi sheets at 295 K, with their orbits in a magnetic field, in our DFT code (12 atoms): 190 s on 16 vCPUs (AMD EPYC).", "HSE06 Fermi sheets at 0 K, with their orbits in a magnetic field, in our DFT code (12 atoms): 79 s on 16 vCPUs (AMD EPYC).", "r²SCAN with spin–orbit coupling Fermi sheets at 295 K, with their orbits in a magnetic field, in our DFT code (12 atoms): 413 s on 16 vCPUs (AMD EPYC 9755).", "r²SCAN with spin–orbit coupling Fermi sheets at 0 K, with their orbits in a magnetic field, in our DFT code (12 atoms): 241 s on 16 vCPUs (AMD EPYC 9755)."]}